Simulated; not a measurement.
{"formula": "SrPtIn2", "space_group": "Cmcm", "property": "surface energy and work function", "of": {"face": "(1 0 0)", "termination": "SrPtIn2, with SrPtIn2 at 2.25 Å beneath it as cut"}, "method": {"name": "r²SCAN on a slab", "program": "dft", "known_error": "In our r²SCAN tests, work functions were 0.2 eV too low on average and up to 0.7 (37 faces of 16 crystals), and five elements' mean surface energies within 21% of measurement; compounds' are untested."}, "notes": ["The surface stress is rough: in our test on one face of a metal, it went from 0.8 to 1.9 N/m with the mesh and the thickness.", "The cut breaks 18.3 Sr–In (3.45 to 3.61 Å), 9.1 Pt–In (2.83 Å), 4.6 In–In (3.22 Å) and 4.6 Sr–Pt (3.29 Å) bonds per nm², for the two new faces together.", "The slab is bare and stoichiometric. A learned potential (PET-OMat) chose its cut and starting positions, from which r²SCAN relaxed it. A reconstruction may have been missed, and no other thickness was tried.", "The values leave out spin–orbit coupling."], "values": {"surface_energy_J_per_m2": 0.98, "work_function_eV": 3.62, "tensile_surface_stress_averaged_over_directions_N_per_m": 1.1, "outer_atoms_move_out_from_slab_middle_A": {"Sr": -0.05, "Pt": -0.21, "In": 0.04}}, "structure": {"cell": {"a": 4.492, "b": 11.007, "c": 7.953}, "sites": [["Sr", "4c", 0, 0.0606, 0.25], ["Pt", "4c", 0, 0.7796, 0.25], ["In", "8f", 0, 0.3469, 0.0542]], "relaxed_in": "r²SCAN", "starting_structure": "a calculated one from the Materials Project", "slab": {"atoms": 40, "thickness_A": 11.2, "surface_cell": {"a": 7.95, "b": 11.01, "gamma": 90.0}}}, "ground_state": {"method": "r²SCAN", "program": "dft", "energy_above_hull_meV_per_atom": 0, "magnetic_order": "none"}, "run_times": {"this_property": ["The learned potential PET-OMat, first guess at the structure, which DFT may not use (8 atoms): 11 s on 4 vCPUs (Intel Xeon).", "The learned potential PET-OMat, screening and relaxations of candidate slabs, 3 runs (at most 112 atoms): from 25 s (1 face) to 2.2 min (14 faces) on 16 vCPUs (AMD EPYC), summing to 3.0 min.", "r²SCAN relaxation in a fixed cell, 3 runs (cell with vacuum): from 28 s (16 atoms, 81 k-points, 4 steps) to 67 s (40 atoms, 20 k-points, 5 steps) on 16 vCPUs (AMD EPYC), summing to 2.3 min.", "r²SCAN single point, 6 runs: from 16 s (8 atoms, 1,521 k-points) to 46 s (8 atoms, 1,015 k-points) on 16 vCPUs (AMD EPYC), summing to 3.5 min.", "Together these used 2.3 vCPU-hours.", "These runs were for 3 cuts of its faces together."]}}